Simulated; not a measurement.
{"material": "amorphous Si₇₇Zr₂₃ oxide", "family": "silicate glasses and oxynitrides", "design": {"base": "Si", "second": "Zr", "second_percent": 23, "third": null, "third_percent": 0, "fourth": null, "fourth_percent": 0, "nitrogen": 0}, "nominal_atomic_percent": {"O": 66.67, "Si": 25.67, "Zr": 7.67}, "method": "One cell of this glass, which learned potentials quenched from the melt and DFT then relaxed. One cell's values scatter about the glass's. Springs kept the hot anions from pairing. So fast a quench leaves more disorder than a real glass has, and the composition may really crystallise or unmix. VASP then calculated the cells in r²SCAN+rVV10 at one k-point, without spin. A cell counts as relaxed if no force is over 0.15 eV/Å. A learned potential proposes how the ions follow a strain or a field, and directions in which it slides are pinned. That can leave one cell's modulus a fifth too high. The moduli are Voigt's averages, an upper bound. Neighbours are counted within 1.32 times the cation's usual distance to its three nearest anions, and their means are over the cations. The mean bond length averages each kind of bond's median. The formation energy is from the elements' crystals and molecules, whose runs had their own cutoff and k-meshes, with no correction. The electrons' responses are plain r²SCAN's. The spectrum is of independent electrons on a finer mesh, with the empty bands raised by HSE06's shift. Tauc's line is fitted where α is 30,000 to 200,000 per cm, and no gap is given where it ends well below the cells' lowest transitions. The index is at 633 nm, from ε∞ in a finite field, with that spectrum's dispersion.", "check_against_measurements": {"summary": "Against measurements on dense films and bulk glasses of oxides and oxynitrides, this method's mean error, and its root-mean-square error in a change, were: density 1% low and 5% (45 cases); Young's modulus 18% low and 21% (29 cases); index 1% high and 3% (34 cases); dielectric constant κ 3% low and 37% (76 cases); Tauc gap 13% low and 23% (31 cases, and 1 with no value). Over amorphous materials of all sorts, they were 1% high and 2% for 50 bond lengths, and 1% high and 13% for 53 coordination numbers. No formation energy or thermal conductivity was compared.", "properties": {"density": {"bar": "met", "least_change_taken_as_resolved": "12%"}, "Young's modulus": {"bar": "missed, with an error in a change of 21% (23% among films), against a bar of 11% and 64% for predicting no change", "least_change_taken_as_resolved": "26%"}, "refractive index": {"bar": "missed, with an error in a change of 4.1% among films, against a bar of 3.5% and 19% for predicting no change", "least_change_taken_as_resolved": "7%"}, "dielectric constant κ": {"bar": "missed, with an error in a change of 37% (45% among films), against a bar of 15% and 90% for predicting no change", "least_change_taken_as_resolved": "57%"}, "Tauc gap": {"bar": "missed, with an error in a change of 23%, against a bar of 9% and 39% for predicting no change", "least_change_taken_as_resolved": "26%"}, "mean bond length": {"bar": "missed, with an error in a change of 2.7% among films, against a bar of 2% and 22% for predicting no change", "least_change_taken_as_resolved": "4%"}, "mean coordination number": {"bar": "missed, with an error in a change of 13% (15% among films), against a bar of 10% and 69% for predicting no change", "least_change_taken_as_resolved": "17%"}}}, "atoms_in_the_cell": {"O": 66, "Si": 26, "Zr": 7}, "density_g_per_cm3": 2.824, "youngs_modulus_gpa": 66.839, "mean_coordination": 4.273, "mean_bond_length_angstrom": 1.724, "formation_energy_ev_per_atom": -3.095, "static_dielectric_constant": 5.787, "refractive_index": 1.598, "tauc_gap_ev": 6.0, "bulk_modulus_gpa": 48.391, "shear_modulus_gpa": 26.319, "electronic_dielectric_constant": 2.511, "hse06_gap_between_levels_at_gamma_ev": 6.071, "failures": [], "structure_from_the_learned_potential": {"cubic_cell_side_angstrom": 11.285, "positions_angstrom": {"O": [[10.534, 5.346, 3.166], [3.877, 9.452, 1.931], [7.329, 5.925, 1.08], [10.046, 8.913, 5.685], [5.262, 4.468, 0.142], [1.111, 5.258, 9.981], [11.192, 7.642, 7.91], [6.678, 4.19, 6.43], [6.215, 5.387, 3.382], [4.152, 2.209, 1.066], [7.602, 7.442, 8.05], [8.975, 4.912, 5.28], [10.439, 2.075, 8.204], [7.367, 3.313, 1.039], [7.819, 10.2, 4.017], [7.035, 8.473, 5.726], [7.428, 4.824, 10.04], [3.418, 10.234, 6.526], [11.072, 3.46, 4.864], [1.623, 10.852, 1.931], [10.084, 10.332, 7.853], [5.486, 6.54, 6.733], [2.016, 8.271, 10.368], [4.366, 4.382, 7.794], [8.858, 4.561, 7.851], [10.71, 10.927, 0.743], [3.541, 6.818, 1.036], [11.083, 6.685, 0.88], [8.147, 10.223, 0.177], [8.291, 7.138, 3.253], [10.92, 0.78, 3.24], [5.131, 2.892, 3.477], [0.027, 6.122, 5.617], [7.792, 10.056, 8.944], [2.483, 9.882, 4.14], [3.685, 4.841, 2.73], [9.723, 0.294, 5.814], [0.875, 4.316, 1.204], [10.692, 9.479, 2.88], [3.832, 7.344, 3.569], [5.245, 9.508, 4.093], [0.873, 10.597, 6.086], [8.805, 1.199, 1.299], [9.625, 6.378, 9.59], [9.534, 0.99, 10.144], [7.143, 1.628, 8.393], [5.362, 8.977, 7.671], [5.754, 9.054, 10.65], [4.442, 4.697, 5.223], [4.818, 0.304, 8.25], [6.04, 10.915, 6.046], [9.722, 3.752, 10.18], [8.652, 2.456, 6.249], [4.193, 6.728, 9.542], [8.315, 2.485, 3.42], [1.552, 6.348, 2.786], [6.026, 7.826, 2.216], [1.719, 8.155, 5.973], [3.854, 0.586, 3.036], [10.205, 8.779, 10.228], [6.228, 0.311, 10.462], [0.612, 2.548, 10.494], [2.908, 3.786, 10.631], [4.949, 2.423, 9.796], [1.943, 6.056, 7.442], [6.34, 1.13, 2.153]], "Si": [[0.316, 5.668, 1.994], [4.908, 4.467, 3.713], [6.992, 6.535, 2.528], [7.675, 2.06, 2.009], [6.562, 9.837, 4.952], [4.367, 3.169, 11.088], [5.807, 1.2, 9.188], [4.854, 1.694, 2.435], [6.375, 7.82, 7.114], [10.604, 10.298, 6.317], [6.927, 10.121, 10.352], [0.843, 7.003, 6.734], [3.12, 6.331, 2.505], [5.266, 4.943, 6.588], [1.271, 3.969, 10.966], [4.891, 10.437, 7.138], [2.95, 10.565, 2.766], [10.527, 4.985, 4.765], [0.022, 10.853, 2.241], [2.157, 9.674, 5.702], [4.772, 8.497, 2.95], [6.876, 4.629, 0.246], [8.917, 4.957, 9.402], [8.271, 4.029, 6.461], [9.264, 0.1, 0.241], [10.443, 2.364, 9.783]], "Zr": [[9.867, 1.928, 4.498], [3.914, 8.108, 10.886], [3.04, 5.361, 8.871], [9.19, 8.768, 3.89], [8.888, 0.884, 7.791], [9.28, 8.456, 8.57], [0.217, 7.321, 10.325]]}}, "structure_relaxed_by_dft": {"cubic_cell_side_angstrom": 11.255, "positions_angstrom": {"O": [[10.468, 5.365, 3.172], [3.892, 9.435, 1.906], [7.372, 5.864, 1.084], [10.036, 8.875, 5.693], [5.235, 4.482, 0.164], [1.08, 5.235, 9.973], [11.168, 7.624, 7.91], [6.628, 4.174, 6.415], [6.209, 5.363, 3.382], [4.16, 2.193, 1.095], [7.555, 7.414, 8.073], [8.922, 4.908, 5.265], [10.404, 2.073, 8.169], [7.321, 3.247, 0.975], [7.868, 10.166, 4.022], [7.029, 8.446, 5.738], [7.383, 4.812, 9.987], [3.427, 10.238, 6.483], [11.038, 3.465, 4.864], [1.647, 10.844, 1.902], [10.063, 10.317, 7.836], [5.446, 6.525, 6.723], [2.003, 8.246, 10.266], [4.325, 4.344, 7.78], [8.834, 4.545, 7.816], [10.699, 10.89, 0.719], [3.452, 6.814, 1.005], [11.064, 6.696, 0.892], [8.127, 10.17, 0.167], [8.268, 7.118, 3.257], [10.9, 0.785, 3.213], [5.137, 2.882, 3.495], [0.001, 6.127, 5.619], [7.757, 10.062, 8.892], [2.473, 9.821, 4.107], [3.689, 4.83, 2.689], [9.693, 0.291, 5.787], [0.824, 4.297, 1.233], [10.726, 9.444, 2.869], [3.837, 7.327, 3.545], [5.289, 9.471, 4.056], [0.881, 10.582, 6.055], [8.794, 1.164, 1.303], [9.592, 6.364, 9.563], [9.492, 0.985, 10.107], [7.12, 1.673, 8.381], [5.333, 8.966, 7.66], [5.73, 9.041, 10.601], [4.394, 4.703, 5.203], [4.815, 0.323, 8.234], [6.067, 10.894, 6.034], [9.684, 3.744, 10.153], [8.608, 2.438, 6.217], [4.215, 6.686, 9.507], [8.315, 2.52, 3.384], [1.54, 6.312, 2.825], [6.01, 7.764, 2.154], [1.732, 8.137, 5.978], [3.855, 0.576, 3.074], [10.161, 8.767, 10.196], [6.223, 0.335, 10.449], [0.597, 2.531, 10.48], [2.88, 3.778, 10.661], [4.919, 2.442, 9.792], [1.938, 6.03, 7.436], [6.34, 1.095, 2.182]], "Si": [[0.297, 5.669, 2.011], [4.891, 4.458, 3.702], [6.99, 6.496, 2.513], [7.662, 2.038, 1.992], [6.588, 9.807, 4.939], [4.348, 3.171, 11.099], [5.791, 1.23, 9.178], [4.859, 1.674, 2.467], [6.343, 7.797, 7.115], [10.585, 10.277, 6.303], [6.904, 10.107, 10.314], [0.846, 6.989, 6.729], [3.103, 6.319, 2.492], [5.217, 4.93, 6.574], [1.24, 3.953, 10.969], [4.895, 10.432, 7.114], [2.96, 10.531, 2.753], [10.476, 4.988, 4.764], [0.05, 10.829, 2.217], [2.165, 9.653, 5.675], [4.788, 8.47, 2.915], [6.858, 4.601, 0.232], [8.879, 4.946, 9.365], [8.219, 4.012, 6.436], [9.245, 0.079, 0.227], [10.403, 2.354, 9.753]], "Zr": [[9.845, 1.927, 4.475], [3.897, 8.086, 10.812], [3.022, 5.324, 8.873], [9.224, 8.718, 3.877], [8.844, 0.884, 7.762], [9.245, 8.439, 8.536], [0.205, 7.302, 10.29]]}}, "run_times": ["melt and quench on the learned potential PET-MAD-S 1.6 (with VASP's single points, to correct its pressure), 6 runs (99 to 102 atoms): 2,822 to 5,950 s each on 4 vCPUs (AMD EPYC, Intel Xeon).", "r²SCAN+rVV10 relaxation in VASP, 6 runs (99 to 102 atoms): 249 to 680 s each on 16 vCPUs (AMD EPYC, Intel Xeon).", "r²SCAN response to a field in VASP, 4 runs (99 to 102 atoms): 1,179 to 1,832 s each on 16 vCPUs (AMD EPYC, Intel Xeon).", "r²SCAN+rVV10 force constants in VASP, 4 runs (99 to 102 atoms): 522 to 751 s each on 16 vCPUs (AMD EPYC).", "r²SCAN+rVV10 elastic constants in VASP, 6 runs (99 to 102 atoms): 928 to 1,201 s each on 16 vCPUs (AMD EPYC).", "HSE06 levels in VASP, 4 runs (99 to 102 atoms): 134 to 236 s each on 16 vCPUs (AMD EPYC, Intel Xeon).", "r²SCAN optical spectrum in VASP, 4 runs (99 to 102 atoms): 450 to 854 s each on 16 vCPUs (AMD EPYC, Intel Xeon).", "r²SCAN response to a field in VASP (again, by damped steps, as the Born charges had missed their sum rule), 2 runs (102 atoms): 1,486 to 1,832 s each on 16 vCPUs (AMD EPYC, Intel Xeon)."]}